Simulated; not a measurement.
{"film": "amorphous In–Ga–Zn oxide (In:Ga:Zn = 1:4:1)", "defect": "one H in an oxygen vacancy", "method": "Plane-wave PAW DFT in VASP 6.6.1, with the potentials In_d, Ga_d_GW, Zn, O and H, at 450 eV, in a periodic amorphous cell of about 72 metal atoms, made self-consistent at the one k-point (¼, ¼, ¼). Each run begins with a rough one in PBEsol, which in a charged cell gives a BRMIX warning, as it starts from neutral atoms. Every run is a single point at a structure that r²SCAN relaxed in our DFT code, in a cell that a learned potential had quenched. A defect's structure is a minimum from a search about one site. It needn't be the lowest there, nor its charge the stable one. The cell has one defect for about 100 O, and a uniform background cancels any charge. Its O are matched to the perfect film's by the least movement, which also names any vacant site, and a distance from the defect is from the nearest of that site and its H. r²SCAN and LAK are meta-GGAs, and HSE06 is a screened hybrid. A shift is a core electron's binding energy, as XPS sees it, less its element's mean in the perfect cell. An initial-state shift has no hole, and is that of the depth of r²SCAN's 1s level, for the metals too. A shift with the hole comes from the cost in total energy of taking an electron from one atom's O 1s, In 3d, Ga 2p or Zn 2p shell and out of the cell, while the valence electrons relax, without spin, and the atoms and the other core electrons are held. That cost less the 1s level's depth is set against its mean over eight O, or two atoms of that metal, drawn at random from the perfect cell, and the difference is added to the initial-state shift. A defect's cell is aligned with the perfect one on the levels of the half of the atoms that lie furthest from the defect. The atoms described are any hydroxyl's O, the nearest metal to any H on metal and, where electrons are trapped, the nearby metal or pair of metals whose spheres gain most s electrons in r²SCAN. Beside an H, those must also match the metals that hold the electrons in our DFT code. If that leaves no O or no metal, the most changed one is added, which is that within 4 Å whose 1s level the defect moves most, up or down. In, Ga and Zn count as bonded to O within 2.65, 2.35 and 2.5 Å, and to H within 2.45, 2.2 and 2.25, and H to O within 1.3.", "film's_making": "The film is modelled by 8 cubic, periodic and stoichiometric cells of 174 atoms, with no surface and no hydrogen of their own. A learned potential cooled each from a melt, at 10 K/ps from 1,900 to 700 K, at no pressure. r²SCAN relaxed the cells to zero pressure, though a cube keeps a shear stress of about 1 GPa, and aged them: it put a vacancy (neutral, and +2) or a proton at each O, or a hydride beside each metal atom, relaxed, undid that and relaxed again, and kept any form that was over 0.04 eV lower with no O–O or metal–metal bond. A wider search can still find lower ones. A sputtered or ALD film isn't made so, and its structure may differ.", "known_errors": "An initial-state shift can have the wrong sign beside a defect: in our first 450 or so defects, r²SCAN's hole added 0.4 to 1.0 eV at a hydroxyl, and took 0.3 to 1.0 eV from a metal with trapped electrons, 0.2 ± 0.1 from a hydride's metal and 0.1 ± 0.2 from an O beside a vacancy. Beside a charged defect that was alone, with no free carriers, the shifts would be roughly 0.2 eV higher for each positive charge and lower for each negative one, which can be 100% of them, and that isn't added. The few drawn atoms leave the zero of the shifts with a hole unsure by about 0.04 eV, or 8% of a shift of 0.5 eV. In five defects' cells, a cutoff of 600 eV or four k-points moved r²SCAN's shifts by at most 0.01 eV, or 2% of their mean size. Between gases, such shifts were within about 5% of those of PySCF with all electrons, though each metal had only two or three gases. No larger cell was tried, and no second code has repeated a film.", "lab_check": "Against hydroxyls' measured O 1s shifts in eight crystalline hydroxides and oxyhydroxides, r²SCAN's were 14% (0.16 eV) off on average, mostly too small, which passes our bar of 25%. LAK's and HSE06's were 12% off. In amorphous InGaZnO₄, ZnGa₂O₄ and ZnAl₂O₄, seven separations of O 1s from a metal's line, less the same in that metal's own oxide, were 92% (0.23 eV) off in r²SCAN, which misses that bar, though the sources themselves scatter by 0.1 to 0.3 eV. The shifts of metal–metal bonds in GaSe and InSe had the right sign and were 33% too small, but are too few for a test. No shift at a vacancy or a hydride was checked.", "series": "XPS shifts: single H atoms in oxygen vacancies in amorphous In–Ga–Zn oxide (In:Ga:Zn = 1:4:1)", "cell": {"name": "cell 4, site 108", "atoms_with_no_defect": "In12 Ga48 Zn12 O102", "side_Å": 12.87, "film's_density_g/cm³": 5.53}, "charge": "−1", "hydrogen_is": "H on metal", "metals_about_the_vacant_site_in_the_perfect_film": "Ga2Zn", "atoms_within_4_Å_of_the_defect_or_described_below,_by_their_numbers_in_this_cell,_xyz_in_Å": "the vacant site: -0.45 -1.43 0.22; H 173: 0.00 0.00 0.00; Ga 34: -0.50 -0.98 1.42; Ga 21: -1.55 -2.70 -0.02; Zn 63: -0.88 -0.17 -1.45; O 152: 1.36 -1.35 1.79; O 80: 0.91 2.27 -0.14; O 163: -2.27 -1.51 -1.55; O 108: -1.98 0.26 1.70; Ga 55: 2.22 1.20 -0.95; O 93: 0.78 -0.16 -2.58; O 102: -1.85 1.55 -1.41; O 157: -0.64 -3.88 -1.22; Ga 39: 1.31 -3.19 1.86; O 97: -0.21 -4.07 1.59; O 160: 2.87 -0.55 -1.13; Ga 18: -0.87 2.97 -0.51; O 151: -0.64 -1.36 3.52; O 154: 0.01 1.34 3.09; O 168: -3.21 -3.51 0.32; Ga 20: 1.16 -4.28 -1.04; O 145: 2.27 -3.66 0.33; Ga 12: -1.68 1.89 2.51; Ga 27: 2.08 -1.49 -2.53; O 120: -2.98 -2.28 2.78; Ga 49: -3.49 -0.61 2.25; O 104: -1.78 3.17 1.17", "about_this_form": ["The perfect film here is a lower form of the cell, to which the search for this defect led, though the drawn atoms are the first form's.", "Its H is bonded as at charge +1, and metals nearby trap the two further electrons. Except in Ga-rich films with no In, such forms nearly always lie over their site's form at +1 in HSE06, even with the Fermi level at the conduction edge."], "atoms": [{"line": "O 1s of atom 80", "is": "the most changed O within 4 Å", "neighbours_(and_how_many_O_each_metal_has)": "Ga at 1.88 Å (4 O), Ga at 1.92 Å (4 O), Ga at 1.95 Å (5 O)", "from_the_defect_Å": 2.45, "in_the_perfect_film": "Ga at 1.83 Å (4 O), Ga at 1.90 Å (5 O), Zn at 2.20 Å (5 O)", "moved_from_there_Å": 1.12, "initial-state_shift_in_r²SCAN_eV": 0.61, "of_which_the_change_from_the_perfect_film_eV": 0.77, "shift_with_the_hole_eV": {"r²SCAN": 0.62, "LAK": 0.66, "HSE06": 0.66}}, {"line": "Zn 2p of atom 63", "is": "the nearest metal to an H on metal", "neighbours": "O at 1.93, 1.98 and 2.00 Å; H at 1.70 Å; nearest metal Ga at 2.98 Å", "from_the_defect_Å": 1.7, "in_the_perfect_film": "O at 1.99, 2.03, 2.04, 2.06 and 2.20 Å; nearest metal Ga at 2.84 Å", "moved_from_there_Å": 0.14, "initial-state_shift_in_r²SCAN_eV": 0.48, "of_which_the_change_from_the_perfect_film_eV": 0.79, "shift_with_the_hole_eV": {"r²SCAN": 0.22, "LAK": 0.2, "HSE06": 0.22}}, {"line": "Ga 2p of atom 21", "is": "a metal with a share of the trapped electrons", "neighbours": "O at 1.88, 1.92 and 2.06 Å; nearest metal Ga at 2.47 Å", "from_the_defect_Å": 1.7, "in_the_perfect_film": "O at 1.81, 1.84, 1.86 and 1.91 Å; nearest metal Zn at 2.84 Å", "moved_from_there_Å": 0.35, "s_electrons_gained_in_r²SCAN": 0.14, "initial-state_shift_in_r²SCAN_eV": -0.17, "of_which_the_change_from_the_perfect_film_eV": -0.03, "shift_with_the_hole_eV": {"r²SCAN": -0.6, "LAK": -0.6, "HSE06": -0.64}}, {"line": "Ga 2p of atom 34", "is": "a metal with a share of the trapped electrons", "neighbours": "O at 1.93, 1.95 and 2.14 Å; H at 1.80 Å; nearest metal Ga at 2.47 Å", "from_the_defect_Å": 1.28, "in_the_perfect_film": "O at 1.87, 1.89, 1.90, 1.98 and 2.12 Å; nearest metal Ga at 2.91 Å", "moved_from_there_Å": 0.67, "s_electrons_gained_in_r²SCAN": 0.09, "initial-state_shift_in_r²SCAN_eV": 0.06, "of_which_the_change_from_the_perfect_film_eV": 0.04, "shift_with_the_hole_eV": {"r²SCAN": -0.49, "LAK": -0.51, "HSE06": -0.51}}], "other_atoms_within_4_Å": {"columns": "the atom (and its neighbours), its distance from the defect in Å, its initial-state shift in r²SCAN, and the change in that from the perfect film, in eV", "rows": ["O 152 (InGa2) 2.39 -0.28 -0.08", "O 163 (Ga2Zn) 2.54 -0.24 0.16", "O 108 (Ga3) 2.62 0.08 0.26", "Ga 55 (4 O) 2.70 0.34 0.15", "O 93 (Ga2Zn) 2.70 0.35 0.05", "O 102 (InGa2Zn) 2.80 0.49 0.40", "O 157 (Ga3) 2.85 0.38 -0.06", "Ga 39 (4 O) 2.98 -0.32 -0.12", "O 97 (Ga2) 2.99 -0.40 -0.07", "O 160 (Ga3) 3.13 0.59 -0.12", "Ga 18 (5 O) 3.14 0.29 0.42", "O 151 (Ga3) 3.31 -0.36 -0.25", "O 154 (Ga3, was Ga4) 3.37 0.43 -0.33", "O 168 (InGa2) 3.46 0.01 -0.30", "Ga 20 (4 O) 3.51 -0.03 -0.07", "O 145 (Ga3) 3.52 0.46 0.00", "Ga 12 (4 O, was 5 O) 3.56 0.32 -0.20", "Ga 27 (4 O) 3.60 0.11 -0.06", "O 120 (Ga3) 3.71 -0.26 0.02", "Ga 49 (4 O, was 5 O) 3.75 -0.03 -0.27", "O 104 (Ga3) 3.82 0.89 0.08"]}, "initial-state_shifts_in_r²SCAN_of_the_cell's_101_O": {"mean_change_from_the_perfect_film_of_the_15_within_4_Å_eV": 0.03, "greatest_eV": {"here": 0.89, "at_the_same_sites_in_the_perfect_film": 0.97}, "number_over_+0.8_eV": {"here": 2, "at_the_same_sites_in_the_perfect_film": 5}}, "rough_addition_to_the_shifts_beside_the_defect_if_it_were_alone,_with_no_background_or_free_carriers,_as_a_point_charge_in_the_film's_calculated_static_permittivity_eV": -0.22, "mean_seconds_for_one_hole_on_16_vCPUs,_with_the_last_two_starting_from_r²SCAN's_orbitals": {"the start in PBEsol": 286, "r²SCAN": 520, "LAK": 545, "HSE06": 3166}, "run_times": ["r²SCAN ground state, with core levels and field gradients, in VASP, 2 runs (174 atoms): 703 to 796 s each on 16 vCPUs (AMD EPYC).", "single points with a core hole in r²SCAN, then LAK, then HSE06, in VASP, 4 runs (174 atoms): 3,873 to 4,924 s each on 16 vCPUs (AMD EPYC, Intel Xeon).", "LAK ground state, with core levels and field gradients, in VASP (174 atoms): 1,114 s on 16 vCPUs (AMD EPYC).", "HSE06 ground state, with core levels and field gradients, in VASP (174 atoms): 2,363 s on 16 vCPUs (Intel Xeon)."]}